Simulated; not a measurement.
{"formula": "Rb2UCl6", "space_group": "C2/m", "property": "orbital make-up of the electronic states", "method": {"name": "r²SCAN+U (U = 1 eV on uranium), with Löwdin's projections of the states", "program": "dft", "known_error": "We haven't tested it with a U on an f shell, and without a U another choice of orbitals often changes a share by 10 to 60% of itself, and typically moves a centre by 0.1 eV, or by 0.3 for an early metal's d and 0.7 for a metal's p."}, "notes": ["The DFT code projects the states on free atoms' orbitals, made orthogonal by Löwdin's method, and our own script averages over energy, so counts and shares are approximate.", "A shell's centre is the mean energy of the middle 80% of its filled states, over all its element's atoms, and its marks are the means around their 10% and 90% points. Its count includes its share of the bonds, so a formally empty shell has one too.", "Energies are from the valence-band top, and states are counted down to −12 eV, or −17 for Rb 4p, U 6d and Cl 3p. A shell may have gaps between its marks, so its centre is a mean and needn't be a level. Weight in a distant band can pull a mark far out, and the centre too.", "The U lowers the filled states of the shell that it acts on and raises the empty ones, so these figures depend on its size.", "In reality the 5f states of U are much changed by spin–orbit coupling and by correlation, which are left out, so their figures are only a rough guide.", "The shares of the highest filled and the lowest empty state are means over any states that are degenerate with them. Those within 0.3 eV can differ, since a flatter band nearby can outweigh that state.", "The rest of the states lies in shells that aren't named, such as most elements' outer s, or in no orbital, as between the atoms. Most metals' empty p shells aren't projected on, so their neighbours' counts and shares take in part of that weight.", "The d shell of U is wide enough to take in part of the neighbours' states, so its weight in the filled states can be too high.", "These states are calculated without spin–orbit coupling, which would split Rb 4p.", "The remaining notes are on the crystal's structure and ground state.", "The ground state's moments on uranium are the spins alone, without the orbital moments that spin–orbit coupling brings. The real moments on uranium, and their order, may be quite different, or they may vanish.", "In our tests on UO₂, CeO₂ and CeF₃, the gap in r²SCAN+U was about 1 to 3 eV too narrow (against the measured gaps in Chen and Kaltsoyannis, J. Phys. Chem. C 126, 11426, 2022; Lukens et al., Chemical Science, 2023; and Itoh et al., Journal of Luminescence, 2009).", "With spin–orbit coupling a gap in r²SCAN+U is usually too narrow, so it needn't be nearer the real one than the gap without.", "r²SCAN+U can choose the wrong magnetic order, or give one to a crystal that really has none."], "caution": "The crystal's structure or ground state is in some doubt; see the notes after the results.", "structure": {"cell": {"a": 12.886, "b": 7.355, "c": 7.649, "beta": 125.59}, "sites": [["Rb", "4i", 0.2416, 0, 0.7363], ["U", "2a", 0, 0, 0], ["Cl", "4i", 0.2464, 0, 0.1785], ["Cl", "8j", 0.0365, 0.2485, 0.2782]], "relaxed_in": "r²SCAN+U (U = 1 eV on uranium)", "starting_structure": "a calculated one, made by putting other elements into a structure from the Materials Project or the Crystallography Open Database and relaxing it with the learned potential PET-OMat"}, "values": {"filled_shells": {"Rb 4p": {"electrons_per_atom": 6.0, "centre_eV": -10.08, "lower_mark_eV": -10.1, "upper_mark_eV": -10.1}, "U 6d": {"electrons_per_atom": 2.2, "centre_eV": null, "lower_mark_eV": null, "upper_mark_eV": -2.9}, "U 5f": {"electrons_per_atom": 2.8, "centre_eV": -0.84, "lower_mark_eV": -2.5, "upper_mark_eV": 0.0}, "Cl 3p": {"electrons_per_atom": 5.4, "centre_eV": -2.55, "lower_mark_eV": -3.5, "upper_mark_eV": -1.8}}, "shares_within_0.3_eV_of_the_valence_band_top_percent": {"U 5f": 86, "Cl 3p": 13, "the rest": 1}, "shares_within_0.3_eV_of_the_conduction_band_bottom_percent": {"U 5f": 86, "Cl 3p": 12, "the rest": 2}, "shares_of_the_highest_filled_state_percent": {"U 5f": 82, "Cl 3p": 17}, "shares_of_the_lowest_empty_state_percent": {"U 5f": 88, "Cl 3p": 10, "the rest": 2}, "other_spins_edge_below_the_valence_band_top_eV": 1.64, "other_spins_edge_above_the_conduction_band_bottom_eV": 0.92, "top_and_bottom_have_opposite_spins": false}, "ground_state": {"method": "r²SCAN+U", "program": "dft", "energy_above_hull_meV_per_atom": 0, "magnetic_order": "ferromagnetic", "kind_of_order_is_decided_in_this_method": false}, "notes_on_the_results": {"notes": ["Part of U 6d lies far down, among the s bands, which pull its lower mark down to −14.8 eV, and can pull its centre too, which comes out at −5.43 eV, so neither is given as a value.", "The highest energy at which Rb 4p holds most of the states is −10.00 eV, and the next band begins 6.05 eV above that.", "The remaining notes are on the crystal's structure and ground state.", "The magnetic order is undecided, since the lowest states are too close to rank with confidence. The spins lie 7.4 Å or more apart and hardly couple, so they would be paramagnetic at all but the lowest temperatures.", "The gap depends on the order: in r²SCAN+U and on the same k-points, another state, with opposed spins and no net moment, has a gap that is 0.09 eV wider.", "The electrons with a U may settle in several states, and this is the lowest that a search found in this cell."]}, "run_times": {"this_property": ["r²SCAN+U single point with density of states (9 atoms, 4×4×4 k-mesh, 9×9×9 k-mesh for the density of states, spin-polarised): 84 s on 16 vCPUs (Intel Xeon)."]}}